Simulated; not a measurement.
{"formula": "Ag2PbMgF6", "space_group": "P2_1/c", "property": "electric field gradients and quadrupole couplings", "method": {"name": "r²SCAN", "program": "dft", "known_error": "In our tests on 74 crystals, 83 quadrupole couplings of various elements lay typically 10% from the measured ones, and within 25% four times in five, though small ones can be far off."}, "notes": ["The gradients are for atoms at rest. Vzz is the tensor's principal value of largest size. A coupling is the size of eQVzz/h, for the isotope's tabulated quadrupole moment Q (Stone, IAEA, INDC(NDS)-0833, 2021). A site's number counts its element's sites in the structure's order.", "Spin–orbit coupling is left out, which can move the gradients at and beside Pb. In our tests it moved some heavy elements' by next to nothing, and Bi's in Bi₂Se₃ by over half.", "We haven't compared a gradient at Pb with measurement, so the known error doesn't cover it.", "The remaining notes are on the crystal's structure and ground state.", "r²SCAN puts Cu's and Ag's filled d levels too high, so such a compound's gap is typically 1 to 2 eV too narrow, and can close.", "With spin–orbit coupling a gap in r²SCAN is usually too narrow, so it needn't be nearer the real one than the gap without."], "caution": "Some of these results are doubtful; see the notes after them.", "values": {"sites": {"Ag": {"Vzz_1e21_V_per_m2": -4.24, "asymmetry": 0.74}, "Pb": {"Vzz_1e21_V_per_m2": 6.05, "asymmetry": 0.28}, "Mg": {"Vzz_1e21_V_per_m2": 0.34, "asymmetry": 0.81, "Vzz_axis": "at 83° to its shortest bond (to F)", "isotope": "25Mg", "quadrupole_coupling_size_MHz": 1.66, "highest_NQR_line_MHz": 0.452}, "F1": {"Vzz_1e21_V_per_m2": -2.74, "asymmetry": 0.27}, "F2": {"Vzz_1e21_V_per_m2": -2.15, "asymmetry": 0.55}, "F3": {"Vzz_1e21_V_per_m2": 2.28, "asymmetry": 0.85}}}, "structure": {"cell": {"a": 5.799, "b": 5.988, "c": 10.087, "beta": 124.23}, "sites": [["Ag", "4e", 0.2729, 0.0658, 0.7509], ["Pb", "2a", 0, 0, 0], ["Mg", "2d", 0.5, 0, 0.5], ["F", "4e", 0.1538, 0.0519, 0.2805], ["F", "4e", 0.2897, 0.6717, 0.0661], ["F", "4e", 0.4117, 0.2201, 0.0704]], "relaxed_in": "r²SCAN", "starting_structure": "a calculated one from the Alexandria database"}, "ground_state": {"method": "r²SCAN", "program": "dft", "energy_above_hull_meV_per_atom": 41, "magnetic_order": "none"}, "notes_on_the_results": {"notes": ["Where the asymmetry is near 1, Vzz's sign and axis say little."]}, "run_times": {"this_property": ["r²SCAN single point with electric field gradients (20 atoms, 140 k-points): 13 s on 16 vCPUs (Intel Xeon)."]}}